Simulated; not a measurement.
{"formula": "ZnRe2O8", "space_group": "P-3m1", "property": "relaxed structure and formation energy", "method": {"name": "r²SCAN+rVV10", "program": "our DFT code", "known_error": "On layered crystals in our tests, it missed measured formation enthalpies by 0.08 eV per atom and volumes by 1.9% on average. Its competing phases and elements may have used any of our builds. Put on one zero, their energies agreed within 0.13 meV per atom in nine of ten, but about one magnetic run in fifty ended in another state."}, "notes": ["The values with spin–orbit coupling rest on a further run, with no atom moved. All the others leave it out. In our tests on six compounds, our DFT code and VASP differed by 0.01 eV per atom on average in the coupling's effect on the formation energy.", "The hull is built from a list of measured and predicted phases of these elements, in the same method. Most of those were relaxed by a learned potential and then loosely by DFT, which in a few left the potential's cell as it was.", "In our tests the cohesive energies of 22 transition metals missed by 0.4 eV per atom on average, and a compound carries its elements' errors in proportion.", "A label such as O1 counts that element's sites, in the structure's order.", "The formation energy is relative to hcp Zn, hcp Re and O₂ molecules.", "The gap in r²SCAN+rVV10 is typically 20 to 30% too narrow, by our tests."], "values": {"formation_energy_eV_per_atom": -1.74, "energy_above_hull_meV_per_atom": 0, "cohesive_energy_eV_per_atom": 5.42, "band_gap_eV": 4.45, "gap_is_direct": false, "least_direct_gap_eV": 4.52, "density_g_per_cm3": 5.54, "volume_Å3_per_atom": 15.43, "magnetic_order": "none", "formation_energy_with_spin_orbit_eV_per_atom": -1.727, "band_gap_with_spin_orbit_eV": 4.4, "least_direct_gap_with_spin_orbit_eV": 4.48, "dimensions_of_bonding": 2, "is_polar": false, "nearest_neighbours_Å": {"Re–O": 1.71, "Zn–O": 2.04}, "neighbours": {"Zn": "6 O at 2.04 Å [ZnO₆ octahedron]", "Re": "4 O (1 at 1.71 and 3 at 1.73 Å) [ReO₄ tetrahedron]", "O1": "1 Re at 1.71 Å", "O2": "1 Re at 1.73 Å and 1 Zn at 2.04 Å (Re–O–Zn 164°)"}, "shortest_distances_of_other_pairs_Å": {"Zn–Re": 3.73}, "lowest_mixture_of_other_formulas": [{"formula": "Re2O7", "space_group": "P2_12_12_1", "share_of_atoms": 0.818, "formation_energy_eV_per_atom": -1.647, "structure_is_from": "the Materials Project"}, {"formula": "ZnO", "space_group": "P6_3mc", "share_of_atoms": 0.182, "formation_energy_eV_per_atom": -1.665, "structure_is_from": "the Materials Project"}], "energy_above_that_mixture_meV_per_atom": -90}, "measured": ["Measured on Zn(ReO4)2 (phase not stated): density 5.46 g/cm³."], "structure": {"cell": {"a": 5.714, "c": 6.002}, "sites": [["Zn", "1a", 0, 0, 0], ["Re", "2d", "1/3", "2/3", 0.2905], ["O", "2d", "1/3", "2/3", 0.5757], ["O", "6i", 0.1682, 0.8318, 0.1962]], "relaxed_in": "r²SCAN+rVV10", "before_relaxation": {"source": "a calculated one from the Alexandria database", "space_group": "P-3m1", "cell": {"a": 5.815, "c": 6.708}, "sites": [["Zn", "1a", 0, 0, 0], ["Re", "2d", "1/3", "2/3", 0.267], ["O", "2d", "1/3", "2/3", 0.5253], ["O", "6i", 0.1686, 0.8314, 0.1803]]}}, "notes_on_the_results": {"notes": ["DFT reaches this structure both by itself and after a learned potential has taken the relaxation's first steps. No distortion of lower symmetry was looked for, except any that an order of spins or orbitals brings, so the crystal may be unstable against one.", "Through its 6 O, Zn shares corners with 6 Re. Through its 4 O, Re shares corners with 3 Zn.", "The strongest bonds, judged by their lengths, form layers, and the shortest contact between those is O–O at 3.17 Å.", "No other structure of this formula was found to lie lower.", "No moments survive from a start with parallel spins.", "The band gap is indirect, from Γ to a point near k = (0.42, 0, 0.43). The least direct gap lies at L. Here k is in the reciprocal axes of the conventional cell."]}, "run_times": {"relaxation_and_ground_state": ["The learned potential PET-MAD, first guess at the structure, which DFT may not use (11 atoms): 23 s on 4 vCPUs (Intel Xeon).", "Our DFT code, r²SCAN+rVV10 single point, 3 runs (11 atoms): from 6 s (48 k-points) to 13 s (4×4×4 k-mesh, spin-polarised) on 4 vCPUs (Intel Xeon), summing to 30 s.", "Our DFT code, r²SCAN+rVV10 relaxation, 3 runs (11 atoms): from 10 s (48 k-points, 4 steps) to 18 s (4×4×4 k-mesh, 8 steps) on 4 vCPUs (Intel Xeon), summing to 40 s.", "Our DFT code, r²SCAN+rVV10 relaxation (11 atoms, 288 k-points, 2 steps): 9 s on 16 vCPUs (Intel Xeon).", "Our DFT code, r²SCAN+rVV10 single point with band energies (11 atoms, 4×4×4 k-mesh, bands at 78 k-points): 6 s on 16 vCPUs (Intel Xeon).", "Our DFT code, r²SCAN+rVV10 single point with band energies, 2 runs (11 atoms, 4×4×4 k-mesh): 7 s (bands at 15 k-points) and 10 s (bands at 42 k-points) on 4 vCPUs (Intel Xeon).", "Our DFT code, r²SCAN+rVV10+SOC single point with band energies (11 atoms, 48 k-points, bands at 11 k-points): 9 s on 16 vCPUs (Intel Xeon).", "Together these used 14 vCPU-minutes."]}}